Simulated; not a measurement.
{"formula": "CsMnIn2Cl5", "space_group": "I4/mcm", "property": "magnetocrystalline anisotropy and orbital moments", "method": {"name": "r²SCAN with spin–orbit coupling, in the projected form, by second variation", "program": "dft", "known_error": "On insulators with first-row d³ or high-spin d⁵ ions in our tests, it missed the measured anisotropy by up to 0.35 meV per magnetic atom. On eight of those in the DFT code, second variation missed by up to 0.13 meV, which was half of that crystal's measured value, and gave the wrong sign for one with a tiny anisotropy. r²SCAN has no unique form for spins that can tilt. On 60 random magnets with small cells, in the DFT code but with older PAW data and coarser k-meshes, the spin–orbit part in its multicollinear form, which we trust less, differed from the projected form's by a median of 21%, and had the other sign for 6. In the projected form, second variation came within 10% of self-consistent runs for 56 of the 58 of those that had both."}, "notes": ["The anisotropy is for 0 K, and includes the dipolar energy. We haven't tested the orbital moments against measurements.", "An element's sites are numbered as they come in the structure.", "The remaining notes are on the crystal's structure and ground state.", "In our tests on five chlorides and bromides, the gap in r²SCAN with a U was up to 1.5 eV too narrow.", "r²SCAN+U+rVV10 can choose the wrong magnetic order, or give one to a crystal that really has none."], "caution": "Some of these results are doubtful; see the notes after them.", "structure": {"cell": {"a": 8.435, "c": 14.776}, "sites": [["Cs", "4a", 0, 0, 0.25], ["Mn", "4b", 0, 0.5, 0.25], ["In", "8h", 0.1647, 0.6647, 0], ["Cl", "4c", 0, 0, 0], ["Cl", "16l", 0.1548, 0.6548, 0.3499]], "relaxed_in": "r²SCAN+U+rVV10 (U = 1.7 eV on Mn)", "starting_structure": "a calculated one from the Alexandria database"}, "values": {"anisotropy_constant_MJ_per_m3": 0.0014, "anisotropy_energy_meV_per_magnetic_atom": 0.0023, "easy_axis": "c", "direction_is_clear_of_the_known_error": false, "orbital_moments_μB": {"spins along c": {"Mn": 0.005}, "spins along a": {"Mn": 0.006}}}, "ground_state": {"method": "r²SCAN+U+rVV10", "program": "dft", "energy_above_hull_meV_per_atom": 53, "magnetic_order": "antiferromagnetic"}, "notes_on_the_results": {"notes": ["In the calculated order, spins are opposed in all of the Mn–Mn pairs at 5.96 Å and in all at 7.39 Å. The real crystal's pattern can be another.", "Spin–orbit coupling is added to the collinear state by second variation. In r²SCAN the spin moments within atomic spheres are Mn ±4.26, Cl2 ±0.04 μB. This calculation leaves out the U, so its moments and gap differ from the ground state's. Without spin–orbit coupling, and on a rough k-mesh, the gap is about 2.8 eV.", "The easy axis comes out as c. Spins at right angles to it, along a, cost 0.0023 meV per magnetic atom more, so K = 0.0014 MJ/m³. K is less than semilocal functionals usually miss by in an insulator, so which direction is easier isn't settled.", "In meV per magnetic atom, the energy along a less that along c is made of −0.0069 from spin–orbit coupling in second variation and +0.0091 from the dipolar fields between the atoms (without a sample's shape). Half the change in each element's spin–orbit energy is Cs +0.0001, Mn −0.0002, In +0.0047, Cl −0.0112. That splits what two elements cause together equally between them, and would add up to the first part if second order were exact.", "Orbital moments are means over a site's atoms, projected on orthogonalised (Löwdin) atomic orbitals, in second variation, and positive where parallel to the atom's spin.", "The dipolar part is summed over the spin density of the run without spin–orbit coupling. It leaves out each atom's field on itself, taking an atom to be all the points that lie nearest to it. With touching spheres as the atoms, it would be +0.0058 meV per magnetic atom, in place of +0.0091.", "In its projected form, r²SCAN sees the spin density only along the direction that is being tested, so a tilt of the spins away from that direction has no exchange field.", "The finest k-mesh has 128 points, with a smearing of 0.05 eV. The directions are compared by their free energies at that smearing. The PAW data and the cutoff, of 528 eV, are the defaults of the DFT code."]}, "run_times": {"this_property": ["r²SCAN single point (18 atoms, 16 k-points, spin-polarised): 86 s on 4 vCPUs (Intel Xeon).", "NumPy and SciPy, dipolar sum over the spin density: 36 s on 4 vCPUs (Intel Xeon).", "r²SCAN single point with force-theorem magnetic anisotropy, continued from the converged state, 2 runs (18 atoms, 16 k-points, spin-polarised): 71 s and 3.1 min (128-point k-mesh for the non-self-consistent bands) on 4 vCPUs (Intel Xeon).", "Together these used 25 vCPU-minutes."]}}